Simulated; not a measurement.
{"material": "Pm-3m VRh₃(110) on Im-3m Cs(110)", "family": "joints between two conductors", "design": {"substrate": "Cs", "film": "VRh3", "fit": 1}, "method": "One abrupt interface between two stoichiometric slabs in vacuum, at 0 K, with the film strained to the substrate. Indices are on the axes of each space group's standard setting. Each crystal was relaxed beforehand in r²SCAN+rVV10 in VASP. The learned potential PET-MAD ranked its faces and endings, and with D3 chose the arrangement, and but for magnetic metals and some other magnets set the film's thinning and inner displacements and each slab's far face, which DFT holds as they are. r²SCAN+rVV10 in our DFT code (PAW, 480 eV, dipole correction) relaxed up to 6 Å on each side of the interface, and the same atoms of each slab alone, for up to three pairs of endings. The values are those of the pair with the highest work of separation less the cost of its two cuts, which is the potential's less what the bare slabs gain in DFT.", "check_against_measurements": {"summary": "The works were compared with published values for 30 pairs. The 6 pairs of solid elements, whose values rest on estimated surface energies, were 0.27 J/m² off (root mean square), but the 24 of a metal on a carbide, nitride or boride, mostly measured as liquid drops and then raised by 28% (the median by which the solid metals' calculated surface energies exceed their liquids' measured surface tensions), were 1.3 J/m² too high on average, and their differences hardly beat predicting none (1.15 against 1.26 J/m²). The work functions of 41 faces, nearly all of elements, were 0.31 eV off, and 0.11 eV too low on average. Works between other compounds, and the distance, are unchecked. About a fifth of the library was added after this comparison: most of its magnets, ordered alloys and semimetals, every crystal of over 24 atoms, and those with Pr, Nd or a noble gas.", "properties": {"work of separation": {"bar": "missed, with an error in a change of 1.18 J/m², against a bar of 0.45 and 1.44 for predicting no change", "least_change_taken_as_resolved": "1.45 J/m²"}, "contact potential": {"bar": "missed, with an error in a change of 0.41 eV, against a bar of 0.30 and 0.82 for predicting no change", "least_change_taken_as_resolved": "0.45 eV"}}}, "warnings": ["Nothing tests how far the two crystals would react in time, or whether this interface could be grown. Other faces, endings or oxygen contents can give very different values."], "caution": "Some of these results are doubtful; see the notes after them.", "substrate": {"formula": "Cs", "space_group": "Im-3m", "lattice_lengths_A": [6.161, 6.161, 6.161], "face": "(110)", "cells_in_the_ending": 1, "outer_planes_before_relaxing": "Cs, Cs at 4.4 Å", "bare_work_function_eV": 2.09}, "film": {"formula": "VRh3", "space_group": "Pm-3m", "lattice_lengths_A": [3.769, 3.769, 3.769], "face": "(110)", "cells_in_the_ending": 1, "outer_planes_before_relaxing": "Rh₂, VRh at 1.3 Å, Rh₂ at 2.7 Å", "on_the_relaxed_bare_face": "each element's outermost atom lies at a depth of 0.0 Å for Rh and 1.2 Å for V", "note": "The lattice lengths are the unstrained crystal's, and the bare levels the strained film's.", "bare_work_function_eV": 4.31}, "fit": "4 cells of VRh₃(110) on 3 of Cs(110), with [1-10] along [1-1-1], in 80.5 Å² and 89 atoms; the film is strained by +0.1% and +0.1% in the plane and +0.1% along its normal", "values": {"work_of_separation_J_per_m2": 1.06, "shortest_distance_across_A": 3.02, "contact_potential_eV": 2.22}, "standard_errors": {}, "definitions": {"work_of_separation_J_per_m2": "The energy to part the interface into two relaxed slabs, with the film still strained.", "shortest_distance_across_A": "The shortest distance between an atom of the substrate and one of the film.", "contact_potential_eV": "The film's work function less the substrate's, on the bare faces that join."}, "search": ["the learned potential PET-MAD, with D3's dispersion, relaxed 30 placings of 3 pairs of endings, and has a work of separation of 1.07 J/m² for this one", "VRh₃ ends, before relaxing and in one cell of its face, in Rh₂, VRh at 1.3 Å, Rh₂ at 2.7 Å"], "other_endings": ["in the same DFT with VRh₃ ending in VRh, Rh₂ at 1.3 Å, VRh at 2.7 Å, which ranks 0.07 J/m² behind: contact potential +2.24 eV and work of separation 0.98 J/m², with a bare work function of 4.33 eV for VRh₃ and Rh–Cs nearest across (its joined cell's furthest atom, of Cs, moved 2.18 Å; less sure, for a rearranged joined cell)", "in the same DFT with VRh₃ ending in Rh, VRh at 1.3 Å, Rh₂ at 2.7 Å (the cut goes through a plane of Rh₂, and leaves it partly filled, with Rh), which ranks 0.09 J/m² behind: contact potential +2.06 eV and work of separation 1.16 J/m², with a bare work function of 4.15 eV for VRh₃ and Rh–Cs nearest across (its joined cell's furthest atom, of Cs, moved 2.06 Å; less sure, for a rearranged joined cell and a rearranged bare slab)"], "bonding": "shortest distance across 3.02 Å (Rh–Cs, the film's atom first); contacts within 1.17 times their covalent radii and 0.7 Å of both atoms' shortest: Rh–Cs 13.7 per nm² at 3.02–3.89 Å", "structure": {"cell_A": [[5.335, 0.0, 0.0], [0.0, 15.09, 0.0], [0.0, 0.0, 38.4]], "symbols": "Cs Cs Cs Cs Cs Cs Cs Cs Cs V Rh Rh Rh V Rh Rh Rh V Rh Rh Rh V Rh Rh Rh V Rh Rh Rh V Rh Rh Rh V Rh Rh Rh V Rh Rh Rh V Rh Rh Rh V Rh Rh Rh V Rh Rh Rh V Rh Rh Rh V Rh Rh Rh V Rh Rh Rh V Rh Rh Rh V Rh Rh Rh V Rh Rh Rh V Rh Rh Rh V Rh Rh Rh V Rh Rh Rh", "substrate_atoms": 9, "positions_from_the_learned_potential_A": [[0.0, 15.09, 7.58], [1.78, 2.52, 11.93], [3.78, 14.56, 16.56], [3.56, 5.03, 7.58], [0.0, 7.55, 11.93], [3.6, 6.53, 16.6], [1.78, 10.06, 7.58], [3.56, 12.58, 11.93], [1.68, 10.5, 16.58], [5.33, 14.3, 30.68], [2.66, 14.29, 30.82], [1.31, 1.09, 29.66], [4.01, 1.09, 29.66], [2.66, 14.3, 28.28], [5.33, 14.3, 28.26], [3.99, 1.09, 26.94], [1.33, 1.09, 26.94], [5.33, 14.3, 25.61], [2.66, 14.3, 25.61], [1.33, 1.09, 24.28], [3.99, 1.09, 24.28], [2.66, 14.29, 22.93], [5.32, 14.29, 22.99], [3.99, 1.1, 21.67], [1.33, 1.08, 21.66], [5.32, 14.31, 20.21], [2.69, 14.3, 20.35], [1.29, 1.08, 19.06], [4.05, 1.16, 19.09], [5.33, 2.98, 30.68], [2.66, 2.98, 30.82], [1.31, 4.86, 29.66], [4.01, 4.86, 29.66], [2.66, 2.98, 28.28], [5.33, 2.98, 28.26], [3.99, 4.86, 26.94], [1.33, 4.86, 26.94], [5.33, 2.98, 25.61], [2.66, 2.98, 25.61], [1.33, 4.86, 24.28], [3.99, 4.86, 24.28], [2.66, 2.98, 22.94], [5.33, 2.98, 22.99], [3.98, 4.85, 21.67], [1.33, 4.88, 21.66], [0.03, 2.98, 20.24], [2.63, 2.98, 20.38], [1.29, 4.87, 19.06], [4.05, 4.79, 19.09], [5.33, 6.75, 30.68], [2.66, 6.75, 30.82], [1.31, 8.63, 29.66], [4.01, 8.64, 29.66], [2.66, 6.75, 28.28], [5.33, 6.75, 28.26], [3.99, 8.64, 26.94], [1.33, 8.64, 26.94], [5.33, 6.75, 25.61], [2.66, 6.75, 25.61], [1.33, 8.64, 24.28], [3.99, 8.64, 24.28], [2.66, 6.75, 22.93], [5.32, 6.75, 22.99], [3.98, 8.64, 21.66], [1.33, 8.63, 21.66], [5.32, 6.73, 20.2], [2.69, 6.74, 20.35], [1.28, 8.57, 19.05], [4.05, 8.68, 19.06], [5.33, 10.52, 30.68], [2.66, 10.52, 30.82], [1.31, 12.41, 29.66], [4.01, 12.41, 29.66], [2.66, 10.52, 28.28], [5.33, 10.52, 28.26], [3.99, 12.41, 26.94], [1.33, 12.41, 26.94], [5.33, 10.52, 25.61], [2.66, 10.52, 25.61], [1.33, 12.41, 24.28], [3.99, 12.41, 24.28], [2.66, 10.52, 22.92], [5.33, 10.52, 22.98], [3.98, 12.4, 21.66], [1.33, 12.43, 21.66], [5.33, 10.53, 20.2], [2.62, 10.52, 20.34], [1.28, 12.47, 19.06], [4.05, 12.38, 19.06]], "relaxed_positions_A": [[0.0, 15.09, 7.58], [1.78, 2.52, 11.93], [3.6, 14.69, 16.54], [3.56, 5.03, 7.58], [0.0, 7.55, 11.93], [3.48, 6.36, 16.54], [1.78, 10.06, 7.58], [3.56, 12.58, 11.93], [1.69, 10.52, 16.55], [5.34, 14.29, 30.67], [2.67, 14.29, 30.82], [1.32, 1.09, 29.66], [4.01, 1.09, 29.66], [2.67, 14.29, 28.27], [5.34, 14.29, 28.26], [4.0, 1.09, 26.94], [1.34, 1.09, 26.94], [5.34, 14.29, 25.61], [2.67, 14.29, 25.61], [1.34, 1.09, 24.28], [4.0, 1.09, 24.28], [2.68, 14.28, 22.92], [5.33, 14.29, 22.97], [4.0, 1.09, 21.66], [1.34, 1.07, 21.65], [5.35, 14.32, 20.21], [2.71, 14.31, 20.33], [1.29, 1.08, 19.05], [4.06, 1.19, 19.07], [5.34, 2.98, 30.67], [2.67, 2.97, 30.82], [1.32, 4.86, 29.66], [4.01, 4.86, 29.66], [2.67, 2.98, 28.27], [5.34, 2.97, 28.26], [4.0, 4.86, 26.94], [1.34, 4.86, 26.94], [5.34, 2.97, 25.61], [2.67, 2.97, 25.61], [1.34, 4.86, 24.28], [4.0, 4.86, 24.28], [2.67, 2.97, 22.94], [5.34, 2.97, 22.97], [4.0, 4.86, 21.66], [1.34, 4.88, 21.66], [0.04, 2.97, 20.27], [2.63, 2.98, 20.38], [1.28, 4.87, 19.05], [4.06, 4.75, 19.07], [5.34, 6.75, 30.67], [2.67, 6.75, 30.82], [1.32, 8.63, 29.66], [4.01, 8.63, 29.66], [2.67, 6.75, 28.27], [5.34, 6.75, 28.26], [4.0, 8.63, 26.94], [1.34, 8.63, 26.94], [5.34, 6.75, 25.61], [2.67, 6.75, 25.61], [1.34, 8.63, 24.28], [4.0, 8.63, 24.28], [2.68, 6.76, 22.92], [5.33, 6.75, 22.97], [4.0, 8.64, 21.64], [1.34, 8.63, 21.64], [5.35, 6.72, 20.21], [2.71, 6.74, 20.33], [1.27, 8.54, 19.04], [4.06, 8.7, 19.03], [5.34, 10.52, 30.67], [2.67, 10.52, 30.82], [1.32, 12.4, 29.66], [4.01, 12.41, 29.66], [2.67, 10.52, 28.27], [5.34, 10.52, 28.26], [4.0, 12.41, 26.94], [1.34, 12.41, 26.94], [5.34, 10.52, 25.61], [2.67, 10.52, 25.61], [1.34, 12.41, 24.28], [4.0, 12.41, 24.28], [2.66, 10.52, 22.9], [5.34, 10.52, 22.96], [4.0, 12.4, 21.64], [1.34, 12.41, 21.64], [5.31, 10.52, 20.21], [2.63, 10.52, 20.33], [1.27, 12.5, 19.04], [4.06, 12.34, 19.03]], "largest_force_eV_per_A": 0.025}, "notes_on_the_results": {"warnings": ["The joined cell has rearranged, moving an atom of Cs in Cs by 1.8 Å, and another search could end elsewhere."]}, "run_times": ["structure search with the learned potential PET-MAD and D3 (89 atoms): 266 s on 16 vCPUs (AMD EPYC).", "r²SCAN+rVV10 relaxation of a slab in our DFT code, 6 runs (80 to 89 atoms): 72 to 1,247 s each on 16 vCPUs (Intel Xeon).", "r²SCAN+rVV10 single point of a slab in our DFT code, 6 runs (80 to 89 atoms): 52 to 271 s each on 16 vCPUs (Intel Xeon).", "r²SCAN+rVV10 relaxation of a slab in our DFT code (9 atoms): 56 s on 16 vCPUs (Intel Xeon).", "r²SCAN+rVV10 single point of a slab in our DFT code (9 atoms): 43 s on 16 vCPUs (Intel Xeon)."]}